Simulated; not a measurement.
{"formula": "SmRh3C", "space_group": "Pm-3m", "property": "orbital make-up of the electronic states", "method": {"name": "r²SCAN, with Löwdin's projections of the states", "program": "our DFT code", "known_error": "In our tests on 61 crystals, our DFT code and VASP agreed within 0.05 eV on a centre and 1 point on a share nine times in ten, but another choice of orbitals often changes a share by 10 to 60% of itself, and typically moves a centre by 0.1 eV, or by 0.3 for an early metal's d and 0.7 for a metal's p."}, "notes": ["Our DFT code projects the states on free atoms' orbitals, made orthogonal by Löwdin's method, and our own script averages over energy, so counts and shares are approximate.", "A shell's centre is the mean energy of the middle 80% of its filled states, over all its element's atoms, and its marks are the means around their 10% and 90% points. Its count includes its share of the bonds, so a formally empty shell has one too.", "Energies are from the Fermi level, and states are counted down to −12 eV, or −17 for Sm 5d and C 2p. A shell may have gaps between its marks, so its centre is a mean and needn't be a level. Weight in a distant band can pull a mark far out, and the centre too.", "Densities of states are of both spins, and are converged to about 5%, except beside narrow peaks and in dips. Those at the Fermi level are averaged over about 0.1 eV, so beside a steep edge they take in its tail.", "The rest of the states lies in shells that aren't named, such as most elements' outer s, or in no orbital, as between the atoms. Most metals' empty p shells aren't projected on, so their neighbours' counts and shares take in part of that weight.", "The d shell of Sm is wide enough to take in part of the neighbours' states, so its weight in the filled states and at the Fermi level can be too high.", "The remaining notes are on the crystal's structure and ground state.", "Sm is calculated as trivalent, with its 4f electrons held in the core, so their moment and levels are left out. Its PAW file is pslibrary's, regenerated with an added f projector that was set by agreement with VASP."], "values": {"filled_shells": {"Sm 5d": {"electrons_per_atom": 2.1, "centre_eV": -3.34, "lower_mark_eV": -5.4, "upper_mark_eV": -1.6}, "Rh 4d": {"electrons_per_atom": 8.1, "centre_eV": -2.94, "lower_mark_eV": -5.4, "upper_mark_eV": -1.2}, "C 2p": {"electrons_per_atom": 3.1, "centre_eV": -5.87, "lower_mark_eV": -7.4, "upper_mark_eV": -3.0}}, "states_at_the_fermi_level_per_eV_per_atom": 0.12, "mean_states_per_eV_per_atom_in_ranges_from_the_fermi_level": {"−1.5 to 0 eV": 0.49, "−0.3 to 0 eV": 0.097, "0 to 0.3 eV": 0.18, "0 to 1.5 eV": 0.56}, "shares_at_the_fermi_level_percent": {"Rh 4d": 72, "C 2p": 14, "Sm 5d": 3, "the rest": 11}, "states_at_the_fermi_level_per_eV_per_atom_of_its_element": {"Sm 5d": 0.02, "Rh 4d": 0.14, "C 2p": 0.08}}, "structure": {"cell": {"a": 4.18}, "sites": [["Sm", "1a", 0, 0, 0], ["Rh", "3c", 0, 0.5, 0.5], ["C", "1b", 0.5, 0.5, 0.5]], "relaxed_in": "r²SCAN", "starting_structure": "a calculated one from the Materials Project"}, "ground_state": {"method": "r²SCAN", "program": "our DFT code", "energy_above_hull_meV_per_atom": 0, "magnetic_order_without_4f_moments": "none"}, "notes_on_the_results": {"notes": ["Within 1.5 eV of the Fermi level the density of states, per eV and atom and averaged over about 0.1 eV, is highest (0.87) at the lower end of that range. Within 1.5 eV of the Fermi level it is lowest (0.090) at −0.15 eV."]}, "run_times": {"this_property": ["Our DFT code, r²SCAN single point with density of states (5 atoms, 9×9×9 k-mesh, 16×16×16 k-mesh for the density of states): 10 s on 4 vCPUs (AMD EPYC)."]}}